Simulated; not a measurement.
{"formula": "NaHg2AcF8", "space_group": "P2/m", "property": "Bader charges", "method": {"name": "r²SCAN, with Bader's analysis of the density", "program": "our DFT code", "known_error": "In our tests on over 100 crystals, our DFT code's and VASP's mean charges of an element differed by 0.01 e in the median, and by about 0.3 e at most, in perchlorates, where our DFT code's match a calculation with all the electrons."}, "notes": ["Sites are numbered by element in the order of the structure's list, and are given only where an element's atoms differ by 0.05 e or more.", "A Bader charge is not an oxidation state: in a salt it's usually smaller, and in an alloy it also counts how the atoms share the space.", "Our own script averages the atoms' charges, and gives any maximum of the density on a bond between two like atoms of a non-metal or metalloid to those atoms.", "The values leave out spin–orbit coupling.", "The remaining notes are on the crystal's structure and ground state.", "The gap of a halide in r²SCAN is typically 25 to 35% too narrow, by our tests.", "With spin–orbit coupling a gap in r²SCAN is usually too narrow, so it needn't be nearer the real one than the gap without."], "structure": {"cell": {"a": 5.603, "b": 4.045, "c": 8.225, "beta": 90.66}, "sites": [["Na", "1a", 0, 0, 0], ["Hg", "2n", 0.4706, 0.5, 0.7843], ["Ac", "1c", 0, 0, 0.5], ["F", "2m", 0.2153, 0, 0.7678], ["F", "2m", 0.3045, 0, 0.2844], ["F", "2n", 0.2476, 0.5, 0.0248], ["F", "2n", 0.2538, 0.5, 0.5387]], "relaxed_in": "r²SCAN", "starting_structure": "a calculated one from the Alexandria database"}, "values": {"mean_charges_e": {"Na": 0.92, "Hg": 1.35, "Ac": 2.48, "F": -0.76}, "charges_of_unlike_sites_e": {"F1": -0.78, "F2": -0.77, "F3": -0.71, "F4": -0.79}, "mean_basin_volumes_Å3": {"Na": 8.7, "Hg": 18.4, "Ac": 20.9, "F": 14.9}}, "ground_state": {"method": "r²SCAN", "program": "our DFT code", "energy_above_hull_meV_per_atom": 66, "magnetic_order": "none"}, "notes_on_the_results": {"notes": ["The remaining notes are on the crystal's structure and ground state.", "The crystal's relaxation began in space group P-1 with 12 atoms in the primitive cell, and ended within 0.03 Å of the higher symmetry of space group P2/m."]}, "run_times": {"this_property": ["Our DFT code, r²SCAN single point with Bader charges (12 atoms, 210 k-points): 26 s on 16 vCPUs (Intel Xeon)."]}}